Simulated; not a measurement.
{"formula": "Pr2BiN", "space_group": "P4/nmm", "property": "Seebeck coefficient against doping and temperature", "of": {"carriers": "electrons"}, "method": {"name": "Boltzmann equation at a constant relaxation time, on r²SCAN's bands with spin–orbit coupling and without rVV10", "program": "VASP 6.6.1 and BoltzTraP2 26.3.1", "known_error": "In our tests on six undoped semimetals at 300 K, it had the wrong sign in four, and missed the measured coefficients by 9 to 177 μV/K. In later tests with our DFT code on ScAs and WSi₂, whose bands overlap by over 1 eV, it had the right signs, and missed their small coefficients by up to 7 μV/K. Our only test on a doped crystal whose bands overlap by over 0.1 eV in r²SCAN was Cu₃SbSe₄, which is really a semiconductor, and there it missed measured coefficients by up to 340 μV/K."}, "notes": ["The bands are VASP's, with its own PAW files, since our DFT code can't give spin–orbit coupling with the PAW files that we made to hold 4f in the core. So their gap without the coupling can differ from the ground state's.", "BoltzTraP2 interpolated the bands from 590 k-points that symmetry leaves distinct, and misses further points near the edges by about 1 meV.", "Each mass is that of one parabolic band with as many electrons and the same conductivity or Seebeck coefficient. Those are of the electrons alone, and count the undoped crystal's own among them.", "The values without an axis are for grains of all orientations side by side.", "While one sign of carrier conducts, the coefficient depends on how the relaxation time changes with energy, and not on its length. The second set of values has scattering in proportion to the density of states, which in doped crystals missed measurements by more, nearly always falling short, and sometimes had the wrong sign. Among undoped semimetals it had the measured sign in CoSi, NbP, NbAs, TaAs and ScAs, but on r²SCAN's bands not in Fe₂VAl.", "Doping only moves the Fermi level in the static crystal's bands, which is crude at 10²¹ per cm³. Phonon drag and polarons are left out, and whether the crystal can be so doped or so heated isn't calculated.", "The remaining notes are on the crystal's structure and ground state.", "Pr is calculated as trivalent, with its 4f electrons held in the core, so their moment and levels are left out. Its PAW file is pslibrary's, regenerated with an added f projector that was set by agreement with VASP.", "The ground state's values with spin–orbit coupling are our DFT code's without it, plus the changes that VASP finds in r²SCAN, since our DFT code can't add it with our PAW files that hold 4f electrons in the core."], "caution": "Some of these results are doubtful; see the notes after them.", "structure": {"origin_choice": 2, "cell": {"a": 4.751, "c": 9.429}, "sites": [["Pr", "2a", 0.75, 0.25, 0], ["Pr", "2c", 0.25, 0.25, 0.3272], ["Bi", "2c", 0.25, 0.25, 0.6951], ["N", "2c", 0.25, 0.25, 0.0835]], "relaxed_in": "r²SCAN+rVV10", "starting_structure": "a calculated one from the Materials Project"}, "values": {"net_doping_per_cm3": [1e+18, 1e+19, 1e+20, 1e+21], "seebeck_coefficient_microvolt_per_K": {"300 K": [7, 7, 5, -26], "600 K": [1, 0, -9, -54], "900 K": [-6, -7, -18, -72]}, "seebeck_coefficient_with_scattering_by_density_of_states_microvolt_per_K": {"300 K": [-7, -8, -17, -7], "600 K": [-7, -8, -15, -24], "900 K": [-9, -9, -15, -35]}, "seebeck_coefficient_by_axis_microvolt_per_K": {"a": {"300 K": [-20, -20, -16, -29], "600 K": [-45, -46, -50, -60], "900 K": [-64, -65, -72, -83]}, "c": {"300 K": [64, 64, 60, -6], "600 K": [89, 89, 86, -7], "900 K": [103, 102, 101, 14]}}, "conductivity_over_relaxation_time_1e18_per_ohm_m_s": {"300 K": [26, 26, 26, 54], "600 K": [29, 29, 29, 54], "900 K": [34, 34, 34, 55]}, "conductivity_over_relaxation_time_by_axis_1e18_per_ohm_m_s": {"a": {"300 K": [27, 27, 28, 73], "600 K": [28, 28, 30, 72], "900 K": [33, 33, 35, 73]}, "c": {"300 K": [26, 25, 21, 17], "600 K": [30, 30, 26, 17], "900 K": [35, 35, 32, 19]}}, "undoped_seebeck_coefficient_microvolt_per_K": {"300 K": 7, "600 K": 1, "900 K": -6}, "undoped_seebeck_coefficient_with_scattering_by_density_of_states_microvolt_per_K": {"300 K": -7, "600 K": -7, "900 K": -9}, "undoped_seebeck_coefficient_by_axis_microvolt_per_K": {"a": {"300 K": -20, "600 K": -45, "900 K": -64}, "c": {"300 K": 64, "600 K": 89, "900 K": 103}}, "undoped_conductivity_over_relaxation_time_1e18_per_ohm_m_s": {"300 K": 26, "600 K": 29, "900 K": 34}, "undoped_conductivity_over_relaxation_time_by_axis_1e18_per_ohm_m_s": {"a": {"300 K": 27, "600 K": 28, "900 K": 33}, "c": {"300 K": 26, "600 K": 30, "900 K": 35}}, "undoped_carriers_of_each_sign_per_cm3": {"300 K": 1.8e+20, "600 K": 2.3e+20, "900 K": 2.9e+20}, "fermi_level_above_the_conduction_band_bottom_eV": {"300 K": [0.18, 0.19, 0.21, 0.42], "600 K": [0.19, 0.19, 0.21, 0.41], "900 K": [0.19, 0.19, 0.21, 0.4]}, "conductivity_mass_in_electron_masses": {"300 K": [0.38, 0.38, 0.41, 0.52], "600 K": [0.41, 0.42, 0.43, 0.53], "900 K": [0.45, 0.45, 0.46, 0.54]}, "seebeck_mass_in_electron_masses": {"300 K": [0.51, 0.51, 0.55, 0.88], "600 K": [0.68, 0.68, 0.73, 1.0], "900 K": [0.8, 0.8, 0.83, 1.0]}, "highest_power_factor_over_relaxation_time_1e10_W_per_m_K2_s": {"300 K": 6.2, "600 K": 16, "900 K": 28}, "doping_at_that_power_factor_per_cm3": {"300 K": 6e+20, "600 K": 1e+21, "900 K": 1e+21}, "seebeck_coefficient_at_that_power_factor_microvolt_per_K": {"300 K": -41, "600 K": -54, "900 K": -72}, "overlap_of_these_bands_eV": 0.29}, "ground_state": {"method": "r²SCAN+rVV10", "program": "our DFT code", "energy_above_hull_meV_per_atom": 7, "magnetic_order_without_4f_moments": "none"}, "notes_on_the_results": {"notes": ["The undoped crystal's own electrons and holes change the coefficient by 10 μV/K or more up to 10²⁰ per cm³ at 300 K, up to 10²⁰ at 600 K and up to 10²¹ at 900 K, and the second set's often at heavier doping and lower temperature too. Those values, of which some even have their sign reversed, hang on the overlap, and on giving electrons and holes the same relaxation time. r²SCAN can close a real gap. In our DFT code and without spin–orbit coupling, HSE06 gives these bands no gap.", "The bands have an overlap of 0.29 eV, against an overlap of 0.35 eV without spin–orbit coupling. A narrow gap or an overlap can change much with the method, and these results with it. The 4f electrons of Pr are held in the core. That leaves out their moments, which would scatter the carriers, and their levels, which may lie in the gap and trap them.", "Within 0.3 eV of their bottom, the conduction bands have minima at a point near k = (0.06, 0.05, 0.5) (4 valleys) and at a point near k = (0, 0, 0.27) (2 valleys, 0.16 eV higher). Here k is in the reciprocal axes of the conventional cell. Valleys with a barrier of under 15 meV between them count as one.", "If the real crystal has a gap, even HSE06 may leave it too narrow or closed, since the structure was relaxed without one, which can move the bonds that set it.", "The undoped values hang on the overlap, and the coefficient above all on the assumption that electrons and holes have the same relaxation time. At 300 and 600 K the two sets disagree even in its sign, so the bands alone don't settle it.", "The highest power factor is sought among the dopings of 10¹⁷ to 10²¹ per cm³ that give the coefficient the carriers' own sign, and leave the Fermi level within 0.5 eV of the overlap. At 600 and 900 K it is still rising at one of those limits. At 300, 600 and 900 K its coefficient is under 100 μV/K in size, so the carriers' own conduction of heat would leave a poor thermoelectric.", "The remaining notes are on the crystal's structure and ground state.", "The ground state's bands, in r²SCAN+rVV10, touch or overlap only slightly, and that functional can close a real gap."]}, "run_times": {"this_property": ["VASP, r²SCAN single point, 2 runs (8 atoms): 52 s (32 k-points, light settings) and 3.3 min (216 k-points) on 4 vCPUs (Intel Xeon).", "VASP, r²SCAN single point with band energies (8 atoms, 192 k-points, bands at 293 k-points): 6.0 min on 16 vCPUs (Intel Xeon).", "VASP, r²SCAN+SOC single point with band energies, 4 runs (8 atoms, 216 k-points): from 11 min (bands at 30 k-points) to 47 min (bands at 239 k-points) on 16 vCPUs, summing to 2.1 h.", "BoltzTraP2, band interpolation and Boltzmann transport (8 atoms, 16 bands, 590 irreducible k-points): 18 s on 4 vCPUs (AMD EPYC).", "BoltzTraP2, band interpolation and search for valleys (8 atoms, 16 bands, 590 irreducible k-points): 15 s on 4 vCPUs (AMD EPYC).", "Together these used 36 vCPU-hours."]}}